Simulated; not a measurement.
{"formula": "C12H33F12N6NaO12Si2", "space_group": "P-1", "property": "band gap under pressure", "method": {"name": "r²SCAN+rVV10, from cells of slightly less and more volume with the shape and atoms relaxed, at 0 K", "program": "dft", "known_error": "In our tests of r²SCAN on nine mostly stiff crystals without moments, the gap's dE/d ln V was on average 1.0 eV from the measured one and its dE/dP 7 meV per GPa, though a soft crystal's error per GPa can be many times that."}, "notes": ["Its molecules, chains or layers are only weakly bound to one another, so the modulus, and any slope per GPa, is rough.", "The remaining notes are on the crystal's structure and ground state.", "The gap in r²SCAN+rVV10 is typically 20 to 30% too narrow, by our tests."], "values": {"gap_slope_with_pressure_meV_per_GPa": -51.5, "gap_slope_with_log_volume_eV": 1.41, "least_direct_gap_slope_with_log_volume_eV": 1.63, "hydrostatic_bulk_modulus_GPa": 27.3}, "structure": {"cell": {"a": 5.467, "b": 10.868, "c": 11.7, "alpha": 107.8, "beta": 102.54, "gamma": 92.97}, "sites": [["Na", "1a", 0, 0, 0], ["Si", "2i", 0.3724, 0.9743, 0.7525], ["C", "2i", 0.0585, 0.7677, 0.2903], ["C", "2i", 0.044, 0.6761, 0.9622], ["C", "2i", 0.1464, 0.3999, 0.404], ["C", "2i", 0.1649, 0.2838, 0.6733], ["C", "2i", 0.2997, 0.5082, 0.3831], ["C", "2i", 0.32, 0.6595, 0.9729], ["O", "2i", 0.0388, 0.23, 0.0666], ["O", "2i", 0.0954, 0.4077, 0.0163], ["O", "2i", 0.2146, 0.2289, 0.575], ["O", "2i", 0.306, 0.6208, 0.4538], ["O", "2i", 0.2918, 0.39, 0.7572], ["O", "2i", 0.4047, 0.4731, 0.2935], ["N", "2i", 0.2213, 0.2708, 0.3472], ["N", "2i", 0.2393, 0.8541, 0.403], ["N", "2i", 0.4527, 0.7676, 0.9498], ["H", "1c", 0, 0.5, 0], ["H", "2i", 0.0081, 0.1769, 0.7713], ["H", "2i", 0.0549, 0.6022, 0.6345], ["H", "2i", 0.1518, 0.6881, 0.2436], ["H", "2i", 0.1276, 0.1995, 0.3681], ["H", "2i", 0.1444, 0.8942, 0.4698], ["H", "2i", 0.1745, 0.4154, 0.5023], ["H", "2i", 0.1859, 0.2474, 0.2529], ["H", "2i", 0.3332, 0.9278, 0.3848], ["H", "2i", 0.3368, 0.5673, 0.9059], ["H", "2i", 0.365, 0.7993, 0.4372], ["H", "2i", 0.3601, 0.2445, 0.0502], ["H", "2i", 0.4111, 0.272, 0.3812], ["H", "2i", 0.3707, 0.7773, 0.8652], ["H", "2i", 0.4094, 0.6579, 0.0652], ["H", "2i", 0.4316, 0.4352, 0.7266], ["H", "2i", 0.4528, 0.8543, 0.0167], ["F", "2i", 0.1142, 0.9684, 0.6416], ["F", "2i", 0.2, 0.0085, 0.8598], ["F", "2i", 0.3028, 0.8113, 0.7265], ["F", "2i", 0.3709, 0.025, 0.1331], ["F", "2i", 0.4557, 0.1339, 0.7824], ["F", "2i", 0.4534, 0.0615, 0.354]], "relaxed_in": "r²SCAN+rVV10", "starting_structure": "a measured one from the Crystallography Open Database"}, "ground_state": {"method": "r²SCAN+rVV10", "program": "dft", "energy_above_hull_meV_per_atom": 88, "band_gap_eV": 4.89, "magnetic_order": "none"}, "notes_on_the_results": {"notes": ["With 2% less and more volume (steps of 0.02 in ln V), and the shape and atoms relaxed, the pressure changes by +0.58 and −0.51 GPa, which is a bulk modulus of 27.3 GPa. Each 1% of volume changes a by 0.40%, b by 0.10% and c by 0.50%, and the angles too.", "The r²SCAN+rVV10 gap changes by −27 meV when squeezed and by +29 meV when stretched, so dE/d ln V is 1.41 eV and dE/dP is −51.5 meV per GPa.", "The least direct gap changes by −30 meV when squeezed and by +35 meV when stretched, so its dE/d ln V is 1.63 eV and its dE/dP is −59.7 meV per GPa."]}, "run_times": {"this_property": ["r²SCAN+rVV10 relaxation in a fixed cell, 11 runs (78 atoms, 72 k-points): from 51 s (1 step) to 7.1 min (10 steps) on 16 vCPUs, summing to 47 min.", "r²SCAN+rVV10 single point with band energies, 3 runs (78 atoms, 16 k-points, bands at 51 k-points): 43 to 70 s each on 16 vCPUs (Intel Xeon), summing to 3.0 min.", "Together these used 13 vCPU-hours."]}}